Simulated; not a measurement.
{"formula": "Zr2Zn3", "space_group": "Fdd2", "property": "plasma frequency and Fermi velocity", "method": {"name": "r²SCAN", "program": "The DFT code and BoltzTraP2 26.3.1", "known_error": "In our tests on 28 metals, its plasma frequencies missed the measured ones by 13% in the median and were mostly too high, most of all in the magnets Fe and FeSn, at 1.7 and 2.6 times the measured."}, "notes": ["BoltzTraP2 interpolated the bands from 884 irreducible k-points. The sums over the Fermi surface are at 300 K, without spin–orbit coupling. The plasma frequency is Drude's, unscreened. All electrons are taken to have one mean free path λ, which isn't calculated. Correlations that make electrons heavier are left out.", "These are the figures of the magnetic order that is given, and can change much with that order."], "caution": "The crystal's structure or ground state is in some doubt; see the notes after the results.", "structure": {"cell": {"a": 9.342, "b": 13.869, "c": 5.459}, "sites": [["Zr", "16b", 0.0808, 0.1993, 0], ["Zn", "8a", 0, 0, 0.175], ["Zn", "16b", 0.0742, 0.1197, 0.5039]], "relaxed_in": "r²SCAN", "starting_structure": "a calculated one from the Alexandria database"}, "values": {"plasma_frequency_eV": 2.31, "rms_fermi_velocity_1e5_m_per_s": 2.4, "resistivity_times_mean_free_path_1e-16_ohm_m2": 23.5, "lowest_plasma_frequency_eV": 1.87, "highest_plasma_frequency_eV": 2.56, "resistivity_times_mean_free_path_along_best_axis_1e-16_ohm_m2": 19.7, "resistivity_times_mean_free_path_along_worst_axis_1e-16_ohm_m2": 33.6}, "ground_state": {"method": "r²SCAN", "program": "dft", "energy_above_hull_meV_per_atom": 63, "magnetic_order": "antiferromagnetic", "kind_of_order_is_decided_in_this_method": false}, "notes_on_the_results": {"notes": ["The plasma frequency is 2.56 eV along a, 2.43 along c and 1.87 along b, with a root mean square of 2.31. On their own k-mesh, these sums have 0.62 states per eV and atom at the Fermi level.", "The resistivity times λ is 19.7 × 10⁻¹⁶ Ω m² along a, 21.2 along c and 33.6 along b, with a harmonic mean of 23.5.", "The remaining notes are on the crystal's structure and ground state.", "Another structure of this formula, one from Alexandria in space group P4/mbm, lies 34 meV per atom below the crystal.", "The magnetic order is undecided, since the lowest states are too close to rank with confidence. DFT often gives a metal weak moments that the real one lacks, so this one's may not be real."]}, "run_times": {"this_property": ["r²SCAN single point with band energies, 5 runs (10 atoms, 600 k-points, spin-polarised): from 63 s (bands at 128 k-points) to 2.2 min (bands at 884 k-points) on 16 vCPUs (Intel Xeon), summing to 7.9 min.", "BoltzTraP2, band interpolation and Boltzmann transport, 3 runs (10 atoms, 16 bands): from 4 s (128 irreducible k-points) to 7 s (884 irreducible k-points) on 4 vCPUs (AMD EPYC), summing to 16 s.", "Together these used 2.1 vCPU-hours."]}}